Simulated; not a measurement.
{"formula": "CuTaF6", "space_group": "R-3", "property": "lattice thermal conductivity", "of": {"temperature_K": 300}, "method": {"name": "the phonons' Boltzmann equation with three-phonon, four-phonon and isotope scattering, and wave-like tunnelling between branches, on forces from r²SCAN", "program": "The DFT code, phono3py 4.13 and FourPhonon 1.3, with our own scripts for the force constants", "known_error": "In our tests near 300 K, some in PBEsol, crystals that were too anharmonic for this method or had imaginary modes came out at 0.3 to 4 times the measured value."}, "notes": ["The crystal is taken as perfectly ordered, and any mixing of its elements on one kind of site, as in a solid solution, would usually lower the conductivity, and greatly if their masses differ widely.", "Wavevectors q are in the reciprocal axes of the conventional cell.", "The values leave out spin–orbit coupling.", "The remaining notes are on the crystal's structure and ground state.", "r²SCAN puts Cu's and Ag's filled d levels too high, so such a compound's gap is typically 1 to 2 eV too narrow, and can close."], "caution": "Some of these results are doubtful; see the notes after them.", "structure": {"cell": {"a": 5.181, "c": 14.445}, "sites": [["Cu", "3a", 0, 0, 0], ["Ta", "3b", 0, 0, 0.5], ["F", "18f", 0.0219, 0.3772, 0.2438]], "relaxed_in": "r²SCAN", "starting_structure": "a calculated one from the Alexandria database"}, "values": {"conductivity_W_per_m_K": null}, "ground_state": {"method": "r²SCAN", "program": "dft", "energy_above_hull_meV_per_atom": 55, "magnetic_order": "none"}, "notes_on_the_results": {"notes": ["The conductivity isn't settled, since at 300 K the calculated widths of its phonons are on average 16.2% of their frequencies, counting none as over 100%, and we trust this perturbation theory only up to 8%. Without four-phonon scattering, whose calculated rates are unsure once they are so high, the mean width would be 10.2%. The fitted force constants give no imaginary phonon.", "The solution itself came to 0.79 W/(m K), as a mean over directions. That and the figures below may be far off, and count as no values. In our tests, crystals that were too anharmonic mostly came out at 0.4 to 0.9 times their measured conductivities, but CuI at 4 times. The force constants were fitted to the forces in 170 randomly displaced supercells, with Born charges found by perturbation theory with r²SCAN.", "By direction, the solution came to 0.75 W/(m K) in the plane of a and b, and 0.85 along c.", "The heat capacity is 2.52 MJ/(m³ K). In displacements as large as classical thermal motion's, the cubic forces are 21% of the harmonic ones. The strongest bonds set that figure, which says little of a loosely held atom. Over all the modes, most of which carry little heat, the phonons' widths are on average 16.2% of their frequencies, and would be 10.2% without four-phonon scattering. Four-phonon collisions make 35% of the scattering of those that carry the heat.", "Half of the heat is carried by phonons below 37 cm⁻¹, and nine tenths below 255, in a spectrum that reaches 642 and whose widest gap runs from 283 to 523. Half is carried by free paths of over 1.8 nm, in modes that hold 3.4% of the heat capacity. Half is carried by phonons that are faster than 1.4 km/s, and half by those that live longer than 1.3 ps. These medians follow whichever modes still carry the heat, so more scattering can raise them.", "By frequency, in steps of 100 cm⁻¹ from zero, the shares of the heat are 77, 8, 6, 0, 0 and 7%, with 2% above 600. By branch, counted from the lowest at each wavevector, the first 6 carry 26, 25, 21, 1, 1 and 3%, and the other 18 together 23%.", "These are the 8 modes with the largest shares of the heat on this mesh of 1,089 wavevectors, each with its number of equivalent wavevectors, its frequency, speed and lifetime, and their joint share: branch 1 at q = (1/11, 0, 0), ×6, 9 cm⁻¹, 1.8 km/s, 18 ps, 4.5%; branch 3 at q = (1/11, 0, 0), ×6, 15 cm⁻¹, 2.4 km/s, 6.5 ps, 3.0%; branch 2 at q = (1/11, 0, 0), ×6, 10 cm⁻¹, 2.0 km/s, 8.8 ps, 2.7%; branch 3 at q = (0, 0, 1/3), ×2, 21 cm⁻¹, 2.7 km/s, 5.4 ps, 1.4%; branch 2 at q = (0, 1/11, 1/3), ×6, 13 cm⁻¹, 1.6 km/s, 6.7 ps, 1.4%; branch 3 at q = (1/11, 0, 1/3), ×6, 26 cm⁻¹, 2.4 km/s, 2.8 ps, 1.3%; branch 2 at q = (1/11, 1/11, 1/3), ×6, 18 cm⁻¹, 1.7 km/s, 5.4 ps, 1.0%; branch 3 at q = (0, 1/11, 1/3), ×6, 28 cm⁻¹, 2.5 km/s, 2.0 ps, 1.0%. The modes nearest Γ also stand for the longer waves that the mesh misses, so their shares, and those of the lowest frequencies, depend on the mesh. The four-phonon rates are sampled at random, so the lifetime and share of a mode that is scattered mostly that way can be far off.", "It would be 42% higher without four-phonon scattering, the same with one isotope of each element, and the same by relaxation times. Tunnelling between modes gives 48% of it, or 0.38 W/(m K), which is left out of the shares of the heat above. Our own correction for the longest sound waves, which phono3py's mesh samples poorly, gives 4% of the conductivity. In grains of 100 nm, whose walls scatter every phonon, it is 0.77 W/(m K), or 97% as much. That includes 0.38 W/(m K) of tunnelling, which was calculated again with the walls' scattering added to the modes' widths. Of the heat in those grains, tunnelling aside, half is carried below 38 cm⁻¹ and nine tenths below 264, and the lowest three branches carry 71%. With tunnelling, the conductivity within such a grain is 0.74 W/(m K) along a, 0.74 along b and 0.82 along c. Tunnelling isn't calculated again for the mean values without four-phonon scattering and with one isotope of each element, but is held at 0.38 W/(m K).", "By the fitted force constants, the lowest optical mode at Γ is 85 cm⁻¹, with 100% of its kinetic energy on F; and the lowest mode of the waves that double the cell, at q = (0, 1/2, 1), is 32 cm⁻¹, with 50% of its kinetic energy on Ta, 27% on Cu and 23% on F. Under 40 cm⁻¹ the fit can be off by tens of cm⁻¹, and can hide a weak instability. A mode can be low because its atoms are heavy, so these shares needn't show which atom is held most loosely.", "At 300 K its phonons are strongly damped. Heat then also shifts their frequencies, which is left out, and can change the value by a third or more.", "A separate calculation of its harmonic spectrum, by frozen waves, found no imaginary mode at its own wavevectors."]}, "run_times": {"this_property": ["Drawing of randomly displaced supercells: 2 s on 4 vCPUs (AMD EPYC).", "r²SCAN single point, 160 runs: from 11 s (24 atoms, 18 k-points) to 32 s (40 atoms, 12 k-points) on 4 vCPUs (AMD EPYC), summing to 60 min.", "r²SCAN single point, 14 runs: from 8 s (40 atoms, 16 k-points) to 18 s (40 atoms, 3×3×3 k-mesh) on 16 vCPUs (AMD EPYC), summing to 2.7 min.", "r²SCAN DFPT permittivity and Born charges with their ground state (8 atoms, 6×6×6 k-mesh, further k-points of its own for the field's response): 13 s on 16 vCPUs (AMD EPYC).", "phono3py and FourPhonon, phonon Boltzmann transport with three-phonon scattering and randomly sampled four-phonon processes, after a fit of force constants to given forces (8 atoms, 1,089 three-phonon q-points): 4.3 min on 16 vCPUs (AMD EPYC).", "Together these used 5.9 vCPU-hours."]}}